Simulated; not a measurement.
{"formula": "Zr6MnFe", "space_group": "Amm2", "property": "magnetic ordering temperature, exchange couplings and magnons", "method": {"name": "r²SCAN linear response, with a classical Monte Carlo", "program": "The DFT code and UppASD 6.0.2"}, "notes": ["The spins are turned slightly, with all the electrons free to relax, and the energy is mapped on E = −Σ J e·e over pairs of unit vectors, so a positive J favours parallel spins.", "The model leaves out anisotropy, which can hold a collinear order against a small gain.", "The Curie–Weiss temperature is much rougher than an ordering temperature, and can have the wrong sign where couplings compete.", "A coupling's neighbours are the number of such pairs that an atom of its first site has, on average.", "An element's sites are numbered as they come in the structure.", "The remaining notes are on the crystal's structure and ground state.", "r²SCAN puts the magnetic metals Cr, Fe and Co too low in energy beside many of their compounds, so one that has been made can seem unstable, most of all where that element is among its competing phases.", "r²SCAN can give a metal moments that are too large, or that the real one lacks, and can choose the wrong order."], "caution": "Some of these results are doubtful; see the notes after them.", "structure": {"cell": {"a": 9.088, "b": 3.274, "c": 11.122}, "sites": [["Zr", "2a", 0, 0, 0], ["Zr", "2b", 0.5, 0, 0.1209], ["Zr", "4c", 0.2088, 0, 0.6853], ["Zr", "4c", 0.3079, 0, 0.4139], ["Mn", "2a", 0, 0, 0.2923], ["Fe", "2b", 0.5, 0, 0.8175]], "relaxed_in": "r²SCAN", "starting_structure": "a calculated one from the Open Quantum Materials Database"}, "values": {"curie_temperature_K": null, "mean_field_temperature_K": null, "curie_weiss_temperature_K": 448, "model_keeps_the_order": false, "magnon_bandwidth_meV": null, "mean_spins_with_what_they_induce_μB": {"Mn": 2.45, "Fe": 0.93}, "chief_couplings": [{"pair": "Mn–Mn", "distance_Å": 3.27, "neighbours": 2, "J_meV": 37.1}, {"pair": "Mn–Mn", "distance_Å": 5.8, "neighbours": 4, "J_meV": 3.6}, {"pair": "Mn–Mn", "distance_Å": 6.55, "neighbours": 2, "J_meV": 9.6}, {"pair": "Fe–Fe", "distance_Å": 3.27, "neighbours": 2, "J_meV": 29.1}, {"pair": "Fe–Fe", "distance_Å": 6.55, "neighbours": 2, "J_meV": 7.6}, {"pair": "Mn–Fe", "distance_Å": 7.4, "neighbours": 2, "J_meV": 7.3}]}, "ground_state": {"method": "r²SCAN", "program": "dft", "energy_above_hull_meV_per_atom": 89, "magnetic_order": "ferromagnetic", "kind_of_order_is_decided_in_this_method": false}, "notes_on_the_results": {"notes": ["In this calculation it is a metal. The moments on Zr1 (0.22 μB), Zr3 (0.21 μB) and Zr4 (0.36 μB) count as induced, and not as spins. Induced moments are by Hirshfeld's partitioning.", "All of one atom's couplings add up to: Mn +129, Fe +103 meV. The model fades them out between 12 and 24 Å, and each sum is of the faded ones, though the chief couplings are given whole.", "Cooled in UppASD, the model ends in a spiral with a period of about 31 Å, 1.2 meV per spin below this order. That gain is 2.0% of the cooled state's energy. In that state the Mn–Fe pairs at 6.97 Å that are parallel in this order have a mean cosine of −0.36, and the Mn–Fe pairs at 7.70 Å that are parallel in this order have a mean cosine of −0.36.", "In a classical Monte Carlo (UppASD) the cooled state orders at 279 K, against 462 K in mean field. Since that state isn't the collinear order that was calculated, neither of its temperatures is given as a value. Couplings from small turns may not hold so far from the calculated order, so they suggest only that turning some spins would lower it. Pairs with the small moments of Fe carry 59% of the couplings. Such moments change their size as they turn, which the model leaves out, so the temperatures are rough.", "The response is on a k-mesh of 648 points, with a smearing of 0.1 eV.", "A metal's distant couplings converge slowly. In our test on 142 metals of up to 16 atoms, by the force theorem, a k-mesh 1.5 times as fine, with the couplings faded out by 36 Å, changed the mean-field temperature by a median 1%. It changed those stiffnesses and magnon speeds that we would give as values by a median 3%, and one in ten by over 14%, and it reversed the order's stability against small turns in 9 of the metals.", "The remaining notes are on the crystal's structure and ground state.", "The magnetic order is undecided, since the lowest states are too close to rank with confidence."]}, "run_times": {"this_property": ["r²SCAN single point (8 atoms, 96 k-points, spin-polarised, light settings): 18 s on 4 vCPUs (AMD EPYC).", "r²SCAN single point with exchange couplings (8 atoms, 648 k-points, spin-polarised): 16 min on 16 vCPUs (Intel Xeon).", "UppASD, classical Heisenberg Monte Carlo temperature scan with the model's ground state (2 spins and 682 couplings per cell, supercells of some thousands of spins): 8.6 min on 2 vCPUs (AMD EPYC).", "Together these used 4.6 vCPU-hours."]}}